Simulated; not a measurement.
{"formula": "Mg4NiPd3", "space_group": "R-3m", "property": "plasma frequency and Fermi velocity", "method": {"name": "r²SCAN", "program": "The DFT code and BoltzTraP2 26.3.1", "known_error": "In our tests on 28 metals, its plasma frequencies missed the measured ones by 13% in the median and were mostly too high, most of all in the magnets Fe and FeSn, at 1.7 and 2.6 times the measured."}, "notes": ["BoltzTraP2 interpolated the bands from 1248 irreducible k-points. The sums over the Fermi surface are at 300 K, without spin–orbit coupling. The plasma frequency is Drude's, unscreened. All electrons are taken to have one mean free path λ, which isn't calculated. Correlations that make electrons heavier are left out."], "structure": {"cell": {"a": 4.415, "c": 21.653}, "sites": [["Mg", "6c", 0, 0, 0.1234], ["Mg", "6c", 0, 0, 0.3736], ["Ni", "3a", 0, 0, 0], ["Pd", "3b", 0, 0, 0.5], ["Pd", "6c", 0, 0, 0.2507]], "relaxed_in": "r²SCAN", "starting_structure": "a calculated one from the Alexandria database"}, "values": {"plasma_frequency_eV": 6.64, "rms_fermi_velocity_1e5_m_per_s": 7.45, "resistivity_times_mean_free_path_1e-16_ohm_m2": 8.8, "lowest_plasma_frequency_eV": 6.62, "highest_plasma_frequency_eV": 6.65, "resistivity_times_mean_free_path_along_best_axis_1e-16_ohm_m2": 8.74, "resistivity_times_mean_free_path_along_worst_axis_1e-16_ohm_m2": 8.93}, "ground_state": {"method": "r²SCAN", "program": "dft", "energy_above_hull_meV_per_atom": 30, "magnetic_order": "none"}, "notes_on_the_results": {"notes": ["The plasma frequency is 6.65 eV in the ab plane and 6.62 along c, with a root mean square of 6.64. On their own k-mesh, these sums have 0.46 states per eV and atom at the Fermi level.", "The resistivity times λ is 8.74 × 10⁻¹⁶ Ω m² in the ab plane and 8.93 along c, with a harmonic mean of 8.80."]}, "run_times": {"this_property": ["r²SCAN single point with band energies, 2 runs (8 atoms, 392 k-points): 18 s (bands at 88 k-points) and 21 s (bands at 169 k-points) on 4 vCPUs (AMD EPYC).", "r²SCAN single point with band energies, 5 runs (8 atoms, 392 k-points): from 9 s (bands at 320 k-points) to 20 s (bands at 1,248 k-points) on 16 vCPUs (AMD EPYC), summing to 64 s.", "BoltzTraP2, band interpolation and Boltzmann transport, 4 runs (8 atoms, 5 bands): from 13 s (169 irreducible k-points) to 23 s (1,248 irreducible k-points) on 4 vCPUs (AMD EPYC), summing to 65 s.", "Together these used 24 vCPU-minutes."]}}